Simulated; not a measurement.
{"material": "amorphous SiO₂/largely crystalline HfO₂ with an oxide layer of 75% U and 25% Yb", "family": "dipole layers between amorphous silica and largely crystalline hafnia", "design": {"dopant": "U", "codopant": "Yb", "share": 25}, "added_cations_1e14_per_cm2": {"U": 5.44, "Yb": 1.81}, "method": "Learned potentials made this structure. NEP89 quenched the two films, and PET-MAD relaxed them, and then, with every mass set to 25 u, melted the middle of the stack at 5000 K, held it at 3200 K for 4.5 ps, cooled it to 1400 K in 9 ps and then to 100 K, and relaxed it. r²SCAN in VASP at 420 eV (PAW, Γ point, dipole correction) then relaxed it for up to 12 steps, towards 0.12 eV/Å. Atoms tagged 0 stayed where the potentials put them, and those tagged 2 moved as one body. A threshold shift is the vacuum step of a blank, which is the same stack with a layer of HfO₂, less this stack's. The learned potential is poor for open 4f shells, so it melted Lu in place of Yb, and only the DFT relaxation tells the two apart. There Yb is trivalent, with its 4f electrons held in the core, so their levels are left out of the gap. Our DFT code has no PAW file of Eu, Gd or Yb with 4f in the core, so VASP calculated these cells. The undoped ones are our DFT code's.", "check_against_measurements": "This method missed its check: for six elements, differences between mean shifts were 0.32 V off, where 0.25 was allowed and predicting no change gives 0.44. That supports a large change's direction, and not its size. The other quantities are unchecked. No measured shift was compared for U. No measured shift was compared for Yb.", "limits": "There is no silicon channel, gate metal or fixed charge, and the layer was put at the interface by hand. The potentials have no explicit long-range electrostatics. PET-MAD's energies favour large dipoles more than r²SCAN's do, so it probably exaggerates differences between layers. The slab's free faces can set its gap. The melt's height is fixed by an assumed volume for each oxide, which the added thickness mostly repeats.", "note": "This is one small glass. Its step scatters from glass to glass by 0.6 to 1.2 V, depending on the layer, so only the mean of many is a prediction. A state's shares are of its weight inside VASP's PAW spheres, and another division would give other shares.", "zero_of_the_shifts": "The blank only adds HfO₂ to HfO₂, which should shift nothing, yet its vacuum step lies 0.26 ± 0.05 V from that of the stack with no layer, for an unknown cause. So the zero of these shifts is unsure by about that much, and those from the blank were mostly more negative than the measured ones. This layer's mean shift is negative from the blank and positive from the stack with no layer, so the calculation doesn't show which way it moves a threshold.", "threshold_shift_of_all_cells_V": {"mean": -0.079, "standard_error": 0.065, "cells": 127, "mean_from_the_stack_with_no_layer": 0.186}, "r2SCAN": {"vacuum_step_hafnia_less_silica_eV": -0.825, "slab_gap_eV": 1.281, "highest_filled_state_shares": {"Si": 0.0, "O": 0.9, "Hf": 0.08, "U": 0.01, "Yb": 0.01}, "lowest_empty_state_shares": {"Si": 0.0, "O": 0.03, "Hf": 0.0, "U": 0.97, "Yb": 0.0}, "threshold_shift_V": -0.791, "largest_force_left_eV_per_angstrom": 0.269, "dopants": {"U": {"effective_coordination_number": 4.92, "oxygen_bond_angstrom": 2.04, "share_of_its_oxygens_on_Si": 0.33, "share_of_its_oxygens_on_Hf": 0.4}, "Yb": {"effective_coordination_number": 5.68, "oxygen_bond_angstrom": 2.187, "share_of_its_oxygens_on_Si": 0.25, "share_of_its_oxygens_on_Hf": 0.25}}, "Si_O_Si_bridges": 41, "oxygens_on_one_Si": 14, "O_O_bonds": 0}, "structure_from_the_learned_potentials": {"cell_angstrom": [10.5, 10.5, 30.0], "elements": "Si O Si O O O O O O Si O O O O Si Si O Si O Si O O O O Si O Si Si O O Si O O Si Si Si O O O Si O Si O O O Si Si Si Si O O O O O O O O O O O Si Si O O Si O O Si O O O O Hf O O O O O O O O O O O Hf Hf Hf O Hf O O O O O Hf Hf O O Hf O Hf O O O Hf O O O O Hf Hf O O Hf O O O O Hf Hf O O Hf Hf O O Hf O O Hf O O O Hf Hf O O O Hf O Hf O Hf O U O Yb O O O O U U U O O U O O O O O U O O O Yb O O O O O O", "tags": "11101010110010101110000110000110000010011010110111100110111000100001110011112122211211121222111221212222121122212221211121121112211112211221222211111111111111111111111111111", "positions_angstrom": [[6.594, 1.108, 13.74], [0.299, 0.787, 10.234], [3.966, 9.838, 11.388], [9.895, 1.526, 6.131], [7.192, 4.067, 16.957], [2.95, 8.216, 5.409], [3.594, 0.857, 11.102], [3.954, 6.67, 8.834], [9.201, 1.645, 11.908], [0.017, 0.724, 11.823], [7.539, 0.433, 5.362], [5.524, 9.154, 5.334], [8.674, 5.985, 18.842], [8.316, 4.594, 7.774], [6.752, 9.021, 10.754], [4.426, 3.384, 8.657], [5.555, 9.683, 11.624], [7.269, 4.252, 8.989], [1.987, 2.716, 10.308], [0.412, 2.685, 6.674], [1.203, 8.597, 7.32], [1.874, 0.763, 8.298], [1.94, 2.366, 6.258], [9.779, 5.86, 11.101], [8.257, 5.435, 11.491], [10.326, 4.081, 6.109], [7.068, 9.426, 5.804], [8.041, 10.284, 8.404], [0.317, 2.795, 8.303], [5.985, 8.107, 9.636], [10.375, 3.398, 15.658], [9.375, 7.399, 7.354], [2.1, 6.208, 6.903], [9.219, 7.242, 5.737], [4.06, 9.236, 6.064], [2.875, 1.327, 7.108], [9.631, 2.002, 15.996], [3.12, 4.274, 8.328], [8.546, 5.795, 5.412], [7.887, 2.447, 11.422], [8.099, 3.908, 12.096], [1.636, 7.568, 6.13], [7.404, 5.443, 10.103], [5.764, 4.244, 8.304], [7.603, 2.871, 9.865], [3.356, 2.445, 11.135], [8.265, 1.59, 6.24], [4.478, 8.166, 9.033], [0.514, 6.762, 10.52], [4.537, 3.114, 10.251], [7.574, 10.173, 9.924], [0.289, 7.352, 5.204], [3.415, 0.221, 6.065], [10.179, 4.649, 16.616], [3.543, 8.941, 10.113], [9.588, 9.929, 8.068], [5.084, 0.581, 13.995], [0.272, 9.726, 14.694], [7.766, 0.035, 14.203], [7.849, 1.303, 7.818], [10.303, 8.498, 8.118], [2.657, 5.803, 8.378], [1.493, 5.936, 9.517], [7.112, 9.356, 7.436], [8.732, 4.411, 6.231], [4.313, 8.902, 7.615], [8.168, 8.371, 5.203], [1.108, 1.79, 9.304], [10.3, 9.648, 12.124], [10.447, 8.007, 9.646], [4.19, 2.051, 7.754], [7.878, 3.098, 5.738], [5.196, 3.706, 16.69], [4.144, 3.311, 21.007], [3.995, 5.996, 21.159], [3.907, 5.041, 17.234], [0.556, 4.386, 24.796], [4.038, 0.735, 21.142], [4.057, 4.387, 24.796], [0.557, 9.636, 24.797], [9.309, 1.977, 22.787], [6.864, 2.441, 14.647], [7.417, 0.748, 21.07], [7.557, 9.634, 24.796], [7.322, 10.036, 19.216], [7.516, 4.367, 18.99], [5.903, 7.282, 20.569], [4.059, 9.635, 24.796], [3.923, 4.708, 19.463], [5.808, 9.952, 22.977], [5.806, 1.979, 22.787], [9.308, 9.952, 22.976], [7.578, 6.009, 21.187], [1.372, 3.059, 15.104], [2.348, 7.303, 20.714], [2.307, 8.485, 24.367], [4.054, 7.195, 24.734], [2.224, 3.627, 19.426], [9.308, 3.235, 24.369], [9.168, 3.189, 19.115], [4.058, 5.82, 23.266], [7.56, 4.386, 24.797], [7.56, 7.193, 24.737], [4.059, 1.945, 24.744], [9.219, 7.045, 20.509], [2.307, 4.704, 22.978], [4.042, 2.446, 15.699], [6.692, 1.66, 12.181], [9.308, 4.699, 22.974], [5.808, 3.235, 24.37], [9.308, 8.484, 24.368], [7.729, 8.444, 20.489], [0.558, 7.193, 24.741], [4.059, 0.573, 23.271], [2.302, 7.231, 22.783], [5.653, 0.724, 19.139], [0.558, 1.944, 24.742], [2.445, 0.746, 19.136], [9.119, 1.962, 20.594], [4.089, 9.922, 19.481], [2.309, 1.982, 22.789], [5.41, 3.304, 18.718], [2.402, 2.131, 20.628], [2.308, 3.237, 24.371], [0.55, 1.349, 21.062], [7.702, 10.471, 17.327], [9.035, 0.112, 15.942], [5.809, 4.702, 22.979], [5.808, 7.228, 22.785], [5.708, 2.124, 20.647], [7.314, 3.284, 20.734], [0.254, 10.321, 17.2], [8.772, 8.502, 15.834], [7.559, 0.57, 23.269], [0.557, 5.822, 23.267], [9.867, 7.411, 13.66], [5.825, 5.785, 19.275], [7.558, 1.943, 24.739], [0.559, 0.572, 23.27], [2.728, 6.366, 19.001], [7.56, 5.819, 23.267], [9.311, 7.228, 22.785], [5.808, 8.485, 24.367], [2.309, 9.956, 22.98], [2.796, 1.752, 14.285], [2.554, 7.813, 14.766], [4.33, 9.166, 14.64], [2.741, 0.111, 15.258], [3.215, 9.372, 12.74], [3.35, 2.981, 12.658], [7.773, 8.349, 11.764], [1.124, 8.65, 13.404], [7.573, 4.421, 14.661], [8.04, 8.009, 13.918], [4.576, 7.894, 16.526], [8.054, 6.209, 15.397], [0.7, 9.861, 18.965], [0.564, 6.282, 21.103], [6.185, 8.197, 14.192], [1.186, 9.05, 20.673], [10.021, 8.105, 18.842], [2.668, 8.86, 18.355], [2.949, 7.107, 16.935], [5.706, 4.812, 14.939], [5.722, 8.698, 19.029], [7.624, 6.073, 12.837], [9.495, 6.633, 17.008], [1.242, 1.146, 12.818], [9.448, 3.916, 14.322], [9.288, 0.271, 19.468], [4.037, 8.501, 20.871], [1.364, 7.33, 11.802], [1.13, 6.871, 16.859]]}, "structure_after_r2SCAN": {"cell_angstrom": [10.5, 10.5, 30.0], "elements": "Si O Si O O O O O O Si O O O O Si Si O Si O Si O O O O Si O Si Si O O Si O O Si Si Si O O O Si O Si O O O Si Si Si Si O O O O O O O O O O O Si Si O O Si O O Si O O O O Hf O O O O O O O O O O O Hf Hf Hf O Hf O O O O O Hf Hf O O Hf O Hf O O O Hf O O O O Hf Hf O O Hf O O O O Hf Hf O O Hf Hf O O Hf O O Hf O O O Hf Hf O O O Hf O Hf O Hf O U O Yb O O O O U U U O O U O O O O O U O O O Yb O O O O O O", "tags": "11101010110010101110000110000110000010011010110111100110111000100001110011112122211211121222111221212222121122212221211121121112211112211221222211111111111111111111111111111", "positions_angstrom": [[6.444, 1.185, 13.686], [0.264, 0.808, 10.236], [3.882, 9.855, 11.38], [9.895, 1.526, 6.131], [6.873, 4.3, 16.934], [2.95, 8.216, 5.409], [3.504, 0.882, 11.144], [3.954, 6.67, 8.834], [9.1, 1.664, 11.886], [-0.087, 0.754, 11.807], [7.539, 0.433, 5.362], [5.524, 9.154, 5.334], [8.356, 6.175, 18.816], [8.316, 4.594, 7.774], [6.688, 9.077, 10.75], [4.426, 3.384, 8.657], [5.48, 9.737, 11.612], [7.261, 4.281, 8.98], [1.957, 2.731, 10.303], [0.412, 2.685, 6.674], [1.203, 8.597, 7.32], [1.874, 0.763, 8.298], [1.94, 2.366, 6.258], [9.747, 5.845, 11.102], [8.212, 5.448, 11.491], [10.326, 4.081, 6.109], [7.068, 9.426, 5.804], [8.041, 10.284, 8.404], [0.317, 2.795, 8.303], [5.944, 8.139, 9.649], [10.163, 3.517, 15.649], [9.375, 7.399, 7.354], [2.1, 6.208, 6.903], [9.219, 7.242, 5.737], [4.06, 9.236, 6.064], [2.875, 1.327, 7.108], [9.348, 2.15, 15.953], [3.12, 4.274, 8.328], [8.546, 5.795, 5.412], [7.794, 2.479, 11.405], [7.993, 3.931, 12.097], [1.636, 7.568, 6.13], [7.376, 5.476, 10.091], [5.764, 4.244, 8.304], [7.571, 2.898, 9.845], [3.319, 2.474, 11.135], [8.265, 1.59, 6.24], [4.444, 8.176, 9.035], [0.483, 6.752, 10.522], [4.518, 3.108, 10.254], [7.546, 10.197, 9.921], [0.289, 7.352, 5.204], [3.415, 0.221, 6.065], [10.004, 4.778, 16.607], [3.492, 8.958, 10.098], [9.588, 9.929, 8.068], [4.929, 0.676, 13.982], [0.09, 9.78, 14.649], [7.595, 0.1, 14.167], [7.849, 1.303, 7.818], [10.303, 8.498, 8.118], [2.657, 5.803, 8.378], [1.494, 5.945, 9.531], [7.112, 9.356, 7.436], [8.732, 4.411, 6.231], [4.313, 8.902, 7.615], [8.168, 8.371, 5.203], [1.094, 1.79, 9.3], [10.194, 9.67, 12.096], [10.425, 7.999, 9.646], [4.19, 2.051, 7.754], [7.878, 3.098, 5.738], [4.886, 3.976, 16.662], [3.756, 3.542, 20.933], [3.576, 6.232, 21.065], [3.6, 5.34, 17.131], [0.15, 4.618, 24.702], [3.653, 0.984, 21.059], [3.651, 4.619, 24.702], [0.151, 9.868, 24.703], [8.903, 2.209, 22.693], [6.751, 2.524, 14.571], [7.016, 0.971, 20.974], [7.151, 9.866, 24.702], [6.92, 10.26, 19.147], [7.128, 4.624, 19.015], [5.504, 7.523, 20.51], [3.652, 9.867, 24.703], [3.542, 4.923, 19.425], [5.402, 10.184, 22.883], [5.4, 2.211, 22.693], [8.902, 10.184, 22.882], [7.181, 6.232, 21.085], [1.161, 3.081, 15.116], [1.943, 7.547, 20.636], [1.901, 8.717, 24.274], [3.648, 7.427, 24.64], [1.863, 3.838, 19.321], [8.902, 3.467, 24.275], [8.745, 3.411, 19.053], [3.652, 6.052, 23.172], [7.154, 4.618, 24.703], [7.154, 7.426, 24.643], [3.653, 2.177, 24.65], [8.835, 7.282, 20.461], [1.901, 4.936, 22.884], [3.824, 2.593, 15.714], [6.575, 1.69, 12.124], [8.902, 4.931, 22.88], [5.402, 3.467, 24.276], [8.902, 8.716, 24.274], [7.347, 8.663, 20.38], [0.152, 7.425, 24.647], [3.653, 0.805, 23.177], [1.896, 7.463, 22.689], [5.264, 0.958, 19.059], [0.152, 2.176, 24.649], [2.058, 0.946, 19.084], [8.71, 2.191, 20.532], [3.704, 10.165, 19.454], [1.903, 2.214, 22.695], [5.052, 3.557, 18.671], [2.011, 2.363, 20.548], [1.902, 3.469, 24.278], [0.153, 1.569, 20.936], [7.336, 10.633, 17.239], [8.765, 0.248, 15.967], [5.403, 4.935, 22.885], [5.402, 7.46, 22.691], [5.32, 2.353, 20.584], [6.921, 3.507, 20.708], [-0.053, 10.498, 17.155], [8.575, 8.642, 15.817], [7.153, 0.802, 23.176], [0.151, 6.054, 23.173], [9.79, 7.435, 13.712], [5.414, 6.04, 19.208], [7.152, 2.176, 24.645], [0.153, 0.804, 23.176], [2.308, 6.536, 18.922], [7.154, 6.051, 23.174], [8.905, 7.46, 22.691], [5.402, 8.717, 24.273], [1.903, 10.188, 22.886], [2.638, 1.852, 14.272], [2.41, 7.904, 14.768], [4.238, 9.222, 14.612], [2.589, 0.184, 15.197], [3.122, 9.377, 12.727], [3.275, 3.036, 12.662], [7.696, 8.406, 11.781], [1.0, 8.696, 13.394], [7.382, 4.509, 14.662], [7.931, 8.076, 13.91], [4.261, 8.231, 16.567], [7.829, 6.34, 15.373], [0.286, 10.09, 18.982], [0.179, 6.503, 21.02], [6.037, 8.199, 14.141], [0.696, 9.254, 20.698], [9.67, 8.323, 18.787], [2.242, 9.004, 18.441], [2.628, 7.35, 16.954], [5.482, 4.853, 14.828], [5.32, 8.944, 19.01], [7.563, 6.119, 12.824], [9.239, 6.752, 17.003], [1.118, 1.183, 12.836], [9.288, 4.087, 14.31], [8.878, 0.51, 19.382], [3.623, 8.739, 20.82], [1.279, 7.357, 11.828], [0.782, 7.209, 16.723]]}, "run_times": ["melt and quench of 2 cells with the learned potential PET-MAD, 64 runs (173 atoms): 2,969 to 5,810 s each on 4 vCPUs (AMD EPYC, Intel Xeon).", "r²SCAN relaxation in VASP, 127 runs (173 atoms): 1,730 to 6,597 s each on 16 vCPUs (AMD EPYC, Intel Xeon).", "HSE06 single point in VASP, 4 runs (173 atoms): 1,782 to 3,195 s each on 16 vCPUs (AMD EPYC, Intel Xeon).", "r²SCAN relaxation in VASP, with no result as it passed its time limit: 24,004 s on 16 vCPUs (Intel Xeon)."]}